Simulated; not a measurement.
{"formula": "AgZrTiS4", "space_group": "Imm2", "property": "magnetic moments under pressure", "method": {"name": "r²SCAN, from cells of slightly less and more volume with the shape and atoms relaxed, at 0 K", "program": "dft", "known_error": "In our tests of r²SCAN on three strongly magnetic metals, the net moment's fall with pressure was within 12% of the measured one in two of them, but three times too small in YFe₂, and in 29 crystals whose d ln m/d ln V was 1 or more, another meta-GGA found no magnetic order in half, and typically differed by a factor of two in the rest."}, "notes": ["The remaining notes are on the crystal's structure and ground state.", "Without a U, r²SCAN can turn an insulating sulfide or selenide with moments into a metal, as r²SCAN did GaV₄S₈ in our tests, though most such metals had no gap in HSE06 either.", "r²SCAN can give a metal moments that are too large, or that the real one lacks, and can choose the wrong order."], "caution": "The crystal's structure or ground state is in some doubt; see the notes after the results.", "values": {"log_moment_slope_with_log_volume": 1.49, "hydrostatic_bulk_modulus_GPa": 78.2}, "structure": {"cell": {"a": 7.333, "b": 7.622, "c": 10.451}, "sites": [["Ag", "2a", 0, 0, 0], ["Ag", "2b", 0, 0.5, 0.2794], ["Zr", "4d", 0, 0.2488, 0.6239], ["Ti", "4c", 0.2686, 0, 0.3829], ["S", "4c", 0.2399, 0, 0.6204], ["S", "4c", 0.2668, 0, 0.144], ["S", "4d", 0, 0.2115, 0.3838], ["S", "4d", 0, 0.2712, 0.8731]], "relaxed_in": "r²SCAN", "starting_structure": "a calculated one from the Alexandria database"}, "ground_state": {"method": "r²SCAN", "program": "dft", "energy_above_hull_meV_per_atom": 30, "magnetic_order": "ferromagnetic", "kind_of_order_is_decided_in_this_method": false}, "notes_on_the_results": {"notes": ["With 2% less and more volume (steps of 0.02 in ln V), and the shape and atoms relaxed, in the same magnetic order, the pressure changes by +1.63 and −1.49 GPa, which is a bulk modulus of 78.2 GPa. Each 1% of volume changes a by 0.38%, b by 0.20% and c by 0.42%.", "The integral of the spin density's size, which is 0.15 μB per atom, changes by −2.59% when squeezed and by +3.39% when stretched, so d ln m/d ln V is 1.49. The net moment changes by −0.018 and +0.024 μB per formula unit.", "The remaining notes are on the crystal's structure and ground state.", "The crystal's relaxation began in space group Imma with 14 atoms in the primitive cell, and didn't keep that symmetry.", "The magnetic order is undecided, since the lowest states are too close to rank with confidence."]}, "run_times": {"this_property": ["r²SCAN relaxation in a fixed cell, 9 runs (28 atoms, 150 k-points, spin-polarised): from 4.1 min to 8.8 min (both of those: 4 steps) on 16 vCPUs, summing to 54 min."]}}